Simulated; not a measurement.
{"film": "TiSi2", "face": "C54-TiSi₂(131)", "precursor": "Ti(CH3CH(CH3)O)4", "co_reactants": ["SiCl4", "H2"], "about": "A calculated cycle of thermal atomic layer deposition (ALD), in growth on one face of the film itself, so it says nothing of nucleation on another material. Its values are calculated, and use a measurement only where they say so. The precursor and the process may never have been tried, and volatility wasn't calculated. * marks an adsorbed species, (g) a gas and (s) a solid. Formulas show which atoms are joined, and no multiple bonds.", "caveat": "In rev-vdW-DF2's tests of this slab with Cl, CO and an adatom, a finer k-mesh than the energies' moved an energy of adsorption by up to 0.01 eV (0.8%), a wider cell (where the site was the same) by 0.008 eV (0.5%), and more held layers by 0.01 eV (0.7%), where the percentages are of those energies' mean size. By rev-vdW-DF2's static energies this ending would take up more Si even at the film's Si-poor limit, so a lone fragment here binds to a face that would probably be partly covered. The film is taken to be this form of the crystal, though it may grow in another, or be amorphous.", "series": ["Thermal ALD on C54-TiSi₂(131) with SiCl4 and then H2, in which the metal's precursor changes", "Thermal ALD on C54-TiSi₂(131) from Ti(CH3CH(CH3)O)4, in which the co-reactant changes", "Thermal ALD from Ti(CH3CH(CH3)O)4 and SiCl4 and then H2, in which the film or its face changes"], "conditions": "Ti(CH3CH(CH3)O)4 at 10 Pa for 2 s, then SiCl4 at 100 Pa for 10 s, then H2 at 100 Pa for 10 s, each followed by 5 s in vacuum.", "method": {"slab": "The slab was cut from the crystal at rev-vdW-DF2's lattice (a = 4.805, b = 8.267, c = 8.541 Å), and is 7.5 Å thick, with its lowest 50% of atoms held and Si and Ti outermost. In rev-vdW-DF2 its surface energy is 10% above that of the lowest face that was tried, (111), at chemical potentials midway between those of the film's equilibria with its two neighbouring solids.", "dft": "Plane-wave PAW DFT in our DFT code. Each adsorbed fragment and each step was calculated alone on a slab about 11 to 14 Å wide. Learned potentials proposed poses and paths, and rev-vdW-DF2 gave the structures and the adsorbates' harmonic vibrations. r²SCAN+rVV10, optB88-vdW and RPBE are single points on those. optB88-vdW is close kin to rev-vdW-DF2, so their agreement shows little. RPBE has no dispersion, and can leave a molecule unbound on those structures, which acts as a false barrier to its landing, so its kinetics means little for bulky precursors.", "network": "The steps were listed by rule: the loss of each ligand, the scissions of small fragments, chosen transfers of H and of ligands, and the ways to volatile products. A step outside that list may be faster. A metal complex or silane that any of our cycles doses is taken only in the pose in which it lands, even where a step makes it on the face. Some have a form that is lower by 0.2 to about 2 eV, so such a step can be far too slow. A larger ligand breaks down only by the one or two routes that a rough search with the learned potential PET-MAD found easiest, and takes H in one order. That choice matters: for one Ru precursor, adding other cycles' carbon fragments cut the growth 7 to 600 times, and the precursor's own deposition thousands of times.", "rates": "Harmonic transition-state theory, on the adsorbates' own modes less a saddle's lowest, with those under 50 cm⁻¹ raised to that, and ideal gases with their full entropy. There's no tunnelling, and equivalent paths count once. Diffusion and a molecule's landing in its adsorbed state are assumed to have no barrier. An atom joins or leaves a solid, with no barrier, as a bare adatom. On a flat face a lone one usually lies well above the solid, so the last ligand may leave more easily at a real step or island. A metal atom can also do so with one of the face's O, as at a kink, and in a further run with one halogen. Either can give etching, which may or may not be real. Where DFT's layers of a compound film's own elements, or of Al or Zn, gather into islands, atoms also pass straight between those and the solids, which can speed etching as well as growth, though a step's values are a lone adatom's. Other atoms first have to leave theirs.", "simulation": "Our own mean-field rate equations, with 15 sites a nm² and nothing fitted to measurements, ran from the clean face for up to 100 cycles. Residues can go on building up for thousands, so even a growth that isn't marked as still changing may later fall, or stop. By-products never return, one with a metal, Si or B but no C or H leaves no faster than its vapour pressure in that functional allows (where it isn't also a reactant, and the calculated solids and 100 Pa of O2 can make it up; RPBE's is often many powers of ten above the others', and can give false etching), and the face keeps its structure. In a cycle, residues stay on top and block the face, and a solid that their chemical potentials favour is only noted. The precursor was also run by itself, on the steps that all its cycles on this face share, and once more with its metal's carbides, nitrides, oxides and phosphides free to grow and one atomic layer of the film within reach. Any carbon of its own can also become graphite, with no barrier, in a third such run, and in no other. In those three its own O, and its N except on a nitride, are crowded as its other fragments are. No other solid has a surface of its own, so the model can miss the growth of an oxide that ends a real window. The cycles ended sooner only where they repeated exactly, or were very slow to integrate. Any others are marked as still changing if their deposit varied by over 5% plus 0.005 atoms a nm² in the last 30, unless they swing. A swing's mean can depend on the time steps. The metal and each calculated compound of the film's two elements can grow, with no barrier to nucleation or to mixing, though a bare metal atom reaches a compound only through its pure solid, and one atomic layer of the earlier film can react in each cycle, or in the whole of a reactant's run by itself. Many windows rest on that depth. Si or B that nothing takes up stays adsorbed, so its dose limits itself by assumption. Bare foreign adatoms that are under 1e-20 a site name no solid, unless the face also holds islands of them, or bare carbon chains.", "crowding": "A fragment's binding weakens as in DFT's layers of it, or of one with the same two or more atoms other than H, and steeply beyond the densest, which a small cell can make too sharp for a large ligand. Any other, and NH3, is raised by the layer's spreading pressure times its van der Waals footprint, and if it's volatile by at most its binding. Any attraction in DFT's layers is left out, unless single atoms gather into islands. A gas with a calculated vapour pressure counts as volatile above 1e-4 Pa, a sharp switch that can itself start or stop the growth. Only this cycle's own layers lend their curves, so another cycle on this face may crowd the same fragment differently. A molecule that may lie on top of the layer takes almost no room, so one that evaporates slowly can pile up past a layer. A metal complex's saddle is raised as its reactants are, and any other by the mean of its two sides. There are no hydrogen bonds between unlike species, so NH3 and H2O are hindered too much. In 5678 of our rev-vdW-DF2 calculations of a fragment or a saddle in a layer of another, made after this rule was chosen, the mean rise was 0.52 eV, and 0.80 eV by this rule, whose mean error was 0.50 eV (77% of the rises' mean size). 40% of those layers were of O, CO, Cl or F, and 75% on pure metals. A full layer can jam, since a step's products need their whole size in it, which can give a false lack of growth. Growth can be very sensitive to those sizes: making one residue 7% smaller cut one cycle's a hundredfold, and giving fragments that differ only in H their own sizes, in place of one, moved some onsets by over 200 K, in several functionals alike. The model also assumes that H crowds only H, that bare metal atoms crowd only each other, that a co-reactant's own O, N, halogen, Si, B, Al or Zn species crowd only each other (but for O beside a halide or oxide precursor), and that all the rest crowd each other. In DFT's layers those groups do crowd each other. The assumption stands in for a real layer's defects and for reactions on top of it, so the groups' amounts can add up to more than a real face holds. One further run has a single group. Where a layer was calculated in two cells, and its lone fragment binds more strongly in the wider one than in the narrower, that gain is left out, as is any smaller repulsion."}, "checks_against_measurements": ["This model missed our pass mark against published processes (70% of each outcome right, and temperatures within 50 K, better than guessing their median and 75% in order). So did an earlier version, whose cases guided its changes. It ran at its own doses, on flat faces, and is fitted to no case, but wasn't built blind to any. Growth counted, self-limited or not, at any temperature that the paper tried, unless one foreign solid stayed favoured. The figures are rev-vdW-DF2's. Its new cases are too few for a pass. Of 6 processes that grew the metal, it grew it in 3, but all of those are just old cases with one more dose. In 6 that grew an oxide or a nitride, it grew no metal, but nothing else either. For 7 precursors, its temperatures of decomposition were a mean 219 K from the published ones (42% of the absolute temperature; +162 K with its sign), or 120 K (23%; +40 K) if their carbon can become graphite, against 85 K for guessing their median. Many of the published ones are only upper bounds, and one is disputed. On the old cases, which are no test of the changes, it grew the metal in 19 of the 24 that did (RPBE in 4, and rev-vdW-DF2 in 2 if every adsorbate crowds every other), and wrongly in 3 of the 11 that didn't. It was off by 78 K (16%; +58 K) in 18 lowest reported temperatures of growth, against 47 K for guessing, and by 267 K (50%; +255 K) in 8 of decomposition, or 126 K (24%; +37 K) with graphite, against 86 K. Temperatures outside 50 to 650 °C count as those ends, and without graphite 9 of the 15 precursors didn't decompose below 650 °C. Most of the processes that grew the metal burn the ligands of Ru, Rh or Ir, and none confirms the model's growth from a chloride, or of a silicide or an aluminide.", "The model also missed our pass mark on published processes for Co, Cu, Ni, Pt, W and four nitrides, with no silicide or aluminide among them. They were listed beforehand, but the model was then changed after runs on closely related cycles, and a few weren't calculated. In rev-vdW-DF2 it grew the metal in 13 of 15 that did (7 if every adsorbate crowds every other, and 4 in RPBE), though two of those were only a Cu precursor's own decomposition. The count stayed at 13 until more of nitrogen's steps were added, which made it 14, but that came after these results had been seen, so the gain is no test. It grew the metal in just 2 of 12 more that had been set aside as poorer tests. It grew a conducting nitride in 2 of 10 that did, and only from 450 °C. Of 28 that gave an oxide, another nitride or nothing, it wrongly grew the conductor in 11 (4 with that crowding), and nothing in 14. With O₂ or O₃ as the only co-reactant, all 12 processes of Co, Cu, Ni and W really gave oxides, but it gave the metal in 7. It was off by a mean 122 K (23% of the absolute temperature; +89 K with its sign) in 11 lowest reported temperatures of growth, most of all on the nitrides, against 79 K for guessing their median. In 11 temperatures of decomposition, many only bounds and none on Cu or Ni, it was off by 264 K (51%; +264 K), or 135 K (26%; +84 K) with graphite, against 66 K. Those figures count as 650 °C the 2 that didn't grow below that, and the 7 that didn't decompose (1 with graphite).", "Against the tabulated enthalpies of 26 whole reactions of 12 precursors (halides, carbonyls and RuO₄), for each molecule of precursor, the mean absolute error was 1.57 eV (47% of the mean size) in rev-vdW-DF2, 1.59 (47%) in r²SCAN+rVV10, 1.94 (57%) in optB88-vdW and 1.76 (52%) in RPBE. Every one was too far uphill in every method, so the methods' spread doesn't show this error. VASP repeated three of them in all but RPBE, and was a further 0.05 to 0.36 eV uphill (2% to 13% of the error). In rev-vdW-DF2, 93 differences between them of over 0.3 eV (5.1 on average) were 15% off, and 95% had the right sign. So rev-vdW-DF2 missed our pass mark (0.5 eV and 15%). For 3 that burn two precursors' ligands, the mean absolute error was 5.53 eV (8.9% of the mean size) in rev-vdW-DF2, 4.46 (7.1%) in r²SCAN+rVV10, 5.67 (9.1%) in optB88-vdW and 4.88 (7.8%) in RPBE. So rev-vdW-DF2 missed our pass mark (the same).", "Against 15 barriers of small molecules on Ru, Rh, Ir and NiAl, derived from measurements (three are those of functionals that match molecular beams, one of them RPBE), the mean absolute error was 0.41 eV (46% of the mean size) in rev-vdW-DF2, 0.50 (55%) in r²SCAN+rVV10, 0.35 (39%) in optB88-vdW and 0.16 (18%) in RPBE. On average rev-vdW-DF2 put the 7 from the gas 0.56 eV (77%) too low, the 5 splittings on the surface 0.29 eV (31%) too low and the 3 recombinations 0.28 eV (22%) too high. In rev-vdW-DF2, 29 differences between them of over 0.2 eV (0.87 on average) were 58% off, and 86% had the right sign. So rev-vdW-DF2 missed our pass mark (0.2 eV and 25%, with differences under 50% off and 85% right in sign). RPBE met it. Trends between faces are barely tested. No measured case had a halogen, a precursor or a large ligand, or was on Mo or a silicide.", "Against 9 binding energies of H, O and small molecules on Ru, Rh and Ir, derived from measurements, the mean absolute error was 0.33 eV (29% of the mean size) in rev-vdW-DF2, 0.49 (43%) in r²SCAN+rVV10, 0.33 (29%) in optB88-vdW and 0.29 (25%) in RPBE. In rev-vdW-DF2, all of them were too strong. RPBE's error is mostly that of NH₃ and two alkanes, which it binds too weakly or not at all. In rev-vdW-DF2, 7 differences between them of over 0.2 eV (0.61 on average) were 25% off, and 100% had the right sign. So rev-vdW-DF2 missed our pass mark (0.2 eV and 25%, with differences under 50% off and 85% right in sign). Trends between faces are barely tested. No measured case had a halogen, a precursor or a large ligand, or was on Mo or a compound."], "this_network": {"fragments": 88, "steps": {"with a saddle": 124, "with no saddle on their lowest proposed path": 5, "with an estimated top": 1, "dropped, since a fragment of theirs falls apart by itself": 2, "left out for want of a value": 1}, "layers": 17, "left_out": ["SiCl* + H* → HCl* + Si*"]}, "how_steps_are_given": "Each functional's list is the reaction energy and the barrier (electronic, in eV), and log10 of the rate constant per second at 200, 300 and 400 °C. All are for the bare face, and count from reactants that lie apart, so crowding changes them. A rate is the constant times each reactant's coverage, and a landing's is for one site at its dose's pressure. The bonds and the prefactor are rev-vdW-DF2's, and the prefactor goes with the electronic barrier at 300 °C. The lists of fastest steps rank only scissions, chosen transfers and desorption, and not additions or most other reverse steps, which may be faster.", "cycle": {"simulation": "rev-vdW-DF2's at 400 °C", "outcome": "no growth of TiSi2, with solid SiO2 favoured", "route": "A closed route for one unit of film, which doesn't run at any useful rate. It's pieced together from the commonest steps in any of that simulation's cycles, with a preference for taking up a co-reactant and for ordinary by-products.", "net": {"reaction": "Ti(CH3CH(CH3)O)4(g) + 2 SiCl4(g) + 2 H2(g) → TiSi2(s) + 4 CH3C(CH3)O(g) + 8 HCl(g)", "electronic energy, and free energy at 200, 300 and 400 °C with each gas at 1 bar, in eV": {"rev-vdW-DF2": [11.46, 5.42, 4.31, 3.2], "r²SCAN+rVV10": [12.46, 6.43, 5.31, 4.2], "optB88-vdW": [12.27, 6.23, 5.12, 4.01], "RPBE": [9.89, 3.85, 2.74, 1.63]}, "agreement": "The functionals agree on the sign at 300 °C, where they differ by up to 2.57 eV, or 59% of its mean size.", "by_other_methods": {"about": "Enthalpy at 298 K, partly from measurement. The gases and the solid's free atoms are in each method, in Gaussians, with rev-vdW-DF2's vibrations. The atoms condense by their elements' measured enthalpies of sublimation (CRC Handbook, 2000), and a compound forms from its elements in rev-vdW-DF2. It has no spin–orbit coupling, whose lowering of a heavy atom would put deposition further downhill. No rate or simulation uses it. Against the tabulated enthalpies of 12 reductions of gaseous halides and oxides by H₂, the mean absolute error was 0.46 eV (20% of the mean size) in ωB97M-V, 0.55 (23%) in ωB97M(2) and 0.35 (15%) in CCSD(T). So ωB97M-V missed our pass mark (0.5 eV and 15%). On the 26 reactions by which the slabs' methods were checked, the mean absolute error was 0.72 eV (21% of the mean size) in ωB97M-V, 0.85 (25%) in ωB97M(2) and 0.32 (9.4%) in CCSD(T). On the 3 that burn ligands, the mean absolute error was 1.68 eV (2.7% of the mean size) in ωB97M-V, 1.68 (2.7%) in ωB97M(2) and 0.32 (2.1%) in CCSD(T) (on the 1 that gave a value). No scored case had Rh or Ir.", "enthalpy_at_25_°C_eV": {"ωB97M-V": 10.44, "ωB97M(2)": 10.65}}}, "doses": [{"dose": "Ti(CH3CH(CH3)O)4", "sum": "Ti(CH3CH(CH3)O)4(g) + 2 Si* → TiSi2(s) + 4 CH3C(CH3)O(g) + 2 H2(g)", "steps": [{"step": "Ti(CH3CH(CH3)O)4(g) → Ti(CH3CH(CH3)O)4*", "rev-vdW-DF2": [-3.74, 0.0, 3.7, 3.6, 3.6], "r²SCAN+rVV10": [-4.0, 0.0, 3.7, 3.6, 3.6], "optB88-vdW": [-4.01, 0.0, 3.7, 3.6, 3.6], "RPBE": [-1.05, 0.0, 3.7, 3.6, 2.7]}, {"step": "Ti(CH3CH(CH3)O)4* → Ti(CH3CH(CH3)O)3* + CH3CH(CH3)O*", "rev-vdW-DF2": [-1.42, 0.15, 11.1, 11.4, 11.6], "r²SCAN+rVV10": [-1.41, 0.21, 10.5, 10.9, 11.2], "optB88-vdW": [-1.36, 0.17, 11.0, 11.3, 11.5], "RPBE": [-1.82, 0.02, 12.5, 12.5, 12.6], "bonds_at_the_saddle": "Ti–O 2.78 Å", "log10_prefactor": 12.8}, {"step": "Ti(CH3CH(CH3)O)3* → Ti(CH3CH(CH3)O)2* + CH3CH(CH3)O*", "rev-vdW-DF2": [0.25, 1.35, -1.8, 0.7, 2.5], "r²SCAN+rVV10": [0.28, 1.45, -2.8, -0.1, 1.8], "optB88-vdW": [0.28, 1.35, -1.8, 0.7, 2.5], "RPBE": [0.24, 1.44, -2.7, -0.1, 1.8], "bonds_at_the_saddle": "Ti–O 2.70 Å", "log10_prefactor": 12.6}, {"step": "Ti(CH3CH(CH3)O)2* → Ti(CH3CH(CH3)O)(CH3C(CH3)O)* + H*", "rev-vdW-DF2": [0.41, 0.91, 4.2, 5.6, 6.6], "r²SCAN+rVV10": [0.45, 0.96, 3.7, 5.2, 6.3], "optB88-vdW": [0.43, 0.99, 3.4, 4.9, 6.0], "RPBE": [0.55, 1.11, 2.1, 3.9, 5.2], "bonds_at_the_saddle": "C–H 1.65 Å", "log10_prefactor": 13.6}, {"step": "Ti(CH3CH(CH3)O)(CH3C(CH3)O)* → Ti(CH3CH(CH3)O)* + CH3C(CH3)O*", "rev-vdW-DF2": [1.02, 1.92, -6.4, -2.8, -0.3], "r²SCAN+rVV10": [1.15, 2.02, -7.6, -3.8, -1.1], "optB88-vdW": [1.05, 1.87, -5.9, -2.4, 0.0], "RPBE": [1.08, 1.78, -5.0, -1.6, 0.7], "bonds_at_the_saddle": "Ti–O 3.25 Å", "log10_prefactor": 14.0}, {"step": "Ti(CH3CH(CH3)O)* → Ti* + CH3CH(CH3)O*", "rev-vdW-DF2": [0.6, 0.69, 5.5, 6.8, 7.8], "r²SCAN+rVV10": [0.67, 0.76, 4.9, 6.3, 7.3], "optB88-vdW": [0.58, 0.67, 5.8, 7.1, 7.9], "RPBE": [0.51, 0.57, 6.8, 7.9, 8.6], "bonds_at_the_saddle": "Ti–O 3.16 Å", "log10_prefactor": 12.9}, {"step": "CH3CH(CH3)O* → CH3C(CH3)O* + H*", "times": "3", "rev-vdW-DF2": [0.44, 1.1, 2.9, 4.7, 5.9], "r²SCAN+rVV10": [0.49, 1.12, 2.7, 4.5, 5.8], "optB88-vdW": [0.48, 1.14, 2.5, 4.3, 5.6], "RPBE": [0.81, 1.25, 1.3, 3.4, 4.8], "bonds_at_the_saddle": "C–H 1.90 Å", "log10_prefactor": 14.3}, {"step": "CH3C(CH3)O* → CH3C(CH3)O(g)", "times": "4", "rev-vdW-DF2": [2.02, 2.02, -2.3, 1.3, 3.8], "r²SCAN+rVV10": [2.11, 2.11, -3.2, 0.6, 3.2], "optB88-vdW": [2.1, 2.1, -3.1, 0.6, 3.2], "RPBE": [0.98, 0.98, 8.8, 10.5, 11.6], "log10_prefactor": 19.1}, {"step": "2 H* → H2*", "times": "2", "rev-vdW-DF2": [0.09, 0.53, 7.7, 8.7, 9.4], "r²SCAN+rVV10": [0.08, 0.51, 8.0, 8.9, 9.5], "optB88-vdW": [0.07, 0.58, 7.2, 8.2, 9.0], "RPBE": [0.02, 0.5, 8.0, 8.9, 9.6], "bonds_at_the_saddle": "H–H 1.12 Å", "log10_prefactor": 13.3}, {"step": "H2* → H2(g)", "times": "2", "rev-vdW-DF2": [0.39, 0.39, 10.4, 10.9, 11.3], "r²SCAN+rVV10": [0.43, 0.43, 9.9, 10.5, 11.0], "optB88-vdW": [0.38, 0.38, 10.4, 11.0, 11.3], "RPBE": [0.17, 0.17, 12.7, 12.8, 12.9], "log10_prefactor": 14.3}, {"step": "Ti* → Ti(s)", "reaction_energy_eV": {"rev-vdW-DF2": -0.28, "r²SCAN+rVV10": -0.21, "optB88-vdW": -0.27, "RPBE": -0.27}}, {"step": "1/2 Ti(s) + Si* → 1/2 TiSi2(s)", "times": "2", "reaction_energy_eV": {"rev-vdW-DF2": -0.21, "r²SCAN+rVV10": -0.22, "optB88-vdW": -0.13, "RPBE": -0.18}}]}, {"dose": "SiCl4", "sum": "2 SiCl4(g) + 2 Si* → 4 SiCl2*", "steps": [{"step": "SiCl4(g) → SiCl4*", "times": "2", "rev-vdW-DF2": [-0.8, 0.0, 4.8, 4.8, 4.7], "r²SCAN+rVV10": [-0.83, 0.0, 4.8, 4.8, 4.7], "optB88-vdW": [-0.89, 0.0, 4.8, 4.8, 4.7], "RPBE": [0.18, 0.18, -0.6, 0.0, 0.4]}, {"step": "SiCl4* → SiCl3* + Cl*", "times": "2", "rev-vdW-DF2": [-2.53, 0.11, 12.2, 12.4, 12.5], "r²SCAN+rVV10": [-2.41, 0.28, 10.4, 10.9, 11.2], "optB88-vdW": [-2.5, 0.1, 12.3, 12.5, 12.6], "RPBE": [-2.22, 0.2, 11.2, 11.6, 11.8], "bonds_at_the_saddle": "Si–Cl 2.24 Å", "log10_prefactor": 13.3}, {"step": "SiCl3* → SiCl2* + Cl*", "times": "2", "rev-vdW-DF2": [-1.16, 0.05, 12.2, 12.3, 12.4], "r²SCAN+rVV10": [-1.36, 0.1, 11.7, 11.9, 12.1], "optB88-vdW": [-1.16, 0.04, 12.3, 12.4, 12.5], "RPBE": [-1.16, 0.07, 12.0, 12.2, 12.3], "bonds_at_the_saddle": "Si–Cl 2.76 Å", "log10_prefactor": 12.8}, {"step": "Cl* + Si* → SiCl*", "times": "2", "rev-vdW-DF2": [1.02, 1.03, 1.0, 3.0, 4.3], "r²SCAN+rVV10": [0.97, 0.98, 1.5, 3.3, 4.6], "optB88-vdW": [1.07, 1.07, 0.5, 2.6, 4.0], "RPBE": [0.91, 0.93, 2.1, 3.8, 5.1], "bonds_at_the_saddle": "Si–Cl 2.11 Å", "log10_prefactor": 12.0}, {"step": "SiCl* + Cl* → SiCl2*", "times": "2", "rev-vdW-DF2": [0.21, 0.23, 9.3, 9.7, 10.0], "r²SCAN+rVV10": [0.21, 0.23, 9.2, 9.7, 10.0], "optB88-vdW": [0.27, 0.27, 8.8, 9.3, 9.7], "RPBE": [0.42, 0.43, 7.2, 8.0, 8.5], "bonds_at_the_saddle": "Si–Cl 2.56 Å", "log10_prefactor": 11.7}]}, {"dose": "H2", "sum": "4 SiCl2* + 4 H2(g) → 8 HCl(g) + 4 Si*", "steps": [{"step": "SiCl2* → SiCl* + Cl*", "times": "4", "rev-vdW-DF2": [-0.21, 0.01, 12.2, 12.3, 12.3], "r²SCAN+rVV10": [-0.21, 0.02, 12.1, 12.2, 12.2], "optB88-vdW": [-0.27, 0.01, 12.3, 12.3, 12.4], "RPBE": [-0.42, 0.01, 12.3, 12.3, 12.3], "bonds_at_the_saddle": "Si–Cl 2.56 Å", "log10_prefactor": 12.4}, {"step": "H2(g) → H2*", "times": "4", "rev-vdW-DF2": [-0.39, 0.0, 5.8, 5.7, 5.7], "r²SCAN+rVV10": [-0.43, 0.0, 5.8, 5.7, 5.7], "optB88-vdW": [-0.38, 0.0, 5.8, 5.7, 5.7], "RPBE": [-0.17, 0.0, 5.8, 5.7, 5.7]}, {"step": "SiCl* → Cl* + Si*", "times": "4", "rev-vdW-DF2": [-1.02, 0.01, 12.1, 12.1, 12.1], "r²SCAN+rVV10": [-0.97, 0.02, 12.0, 12.0, 12.0], "optB88-vdW": [-1.07, 0.01, 12.1, 12.1, 12.1], "RPBE": [-0.91, 0.02, 12.0, 12.0, 12.1], "bonds_at_the_saddle": "Si–Cl 2.11 Å", "log10_prefactor": 12.2}, {"step": "H2* → 2 H*", "times": "4", "rev-vdW-DF2": [-0.09, 0.43, 8.0, 8.7, 9.1], "r²SCAN+rVV10": [-0.08, 0.42, 8.2, 8.8, 9.2], "optB88-vdW": [-0.07, 0.51, 7.2, 8.0, 8.5], "RPBE": [-0.02, 0.48, 7.6, 8.3, 8.8], "bonds_at_the_saddle": "H–H 1.12 Å", "log10_prefactor": 12.5}, {"step": "Cl* + H* → HCl(g)", "times": "8", "note": "No minimum was found for HCl*, whose pieces stand for it.", "rev-vdW-DF2": [2.25, 2.25, -8.7, -4.5, -1.7], "r²SCAN+rVV10": [2.33, 2.33, -9.5, -5.2, -2.3], "optB88-vdW": [2.33, 2.33, -9.5, -5.2, -2.2], "RPBE": [1.76, 1.76, -3.4, -0.2, 2.0], "log10_prefactor": 15.3}]}]}, "competing_reactions": {"fastest_steps_of_each_reactant_and_ligand": {"Ti(CH3CH(CH3)O)4*": [{"step": "Ti(CH3CH(CH3)O)4* → Ti(CH3CH(CH3)O)3* + CH3CH(CH3)O*", "values": "as above"}, {"step": "Ti(CH3CH(CH3)O)4* → Ti(CH3CH(CH3)O)3(CH3C(CH3)O)* + H*", "rev-vdW-DF2": [0.19, 1.24, 1.1, 3.1, 4.6], "r²SCAN+rVV10": [0.24, 1.29, 0.6, 2.8, 4.2], "optB88-vdW": [0.26, 1.32, 0.3, 2.5, 4.0], "RPBE": [0.86, 1.54, -2.1, 0.5, 2.3], "bonds_at_the_saddle": "C–H 1.80 Å", "log10_prefactor": 14.1}, {"step": "Ti(CH3CH(CH3)O)4* → Ti(CH3CH(CH2)O)(CH3CH(CH3)O)3* + H*", "rev-vdW-DF2": [0.16, 1.36, -0.8, 1.5, 3.1], "r²SCAN+rVV10": [0.14, 1.42, -1.4, 1.0, 2.6], "optB88-vdW": [0.27, 1.48, -2.0, 0.4, 2.2], "RPBE": [0.59, 1.8, -5.5, -2.4, -0.2], "bonds_at_the_saddle": "C–H 1.66 Å", "log10_prefactor": 13.4}, {"step": "Ti(CH3CH(CH3)O)4* → Ti(CH3CH(CH3)O)4(g)", "rev-vdW-DF2": [3.74, 3.74, -17.5, -10.8, -6.0], "r²SCAN+rVV10": [4.0, 4.0, -20.4, -13.1, -8.0], "optB88-vdW": [4.01, 4.01, -20.4, -13.1, -8.0], "RPBE": [1.05, 1.05, 11.0, 12.8, 13.1], "log10_prefactor": 22.1}], "SiCl4*": [{"step": "SiCl4* → SiCl3* + Cl*", "values": "as above"}, {"step": "SiCl4* → SiCl4(g)", "rev-vdW-DF2": [0.8, 0.8, 7.9, 9.2, 10.1], "r²SCAN+rVV10": [0.83, 0.83, 7.6, 9.0, 9.9], "optB88-vdW": [0.89, 0.89, 6.9, 8.4, 9.4], "RPBE": [-0.18, 0.0, 13.0, 13.1, 13.1], "log10_prefactor": 16.2}], "H2*": [{"step": "H2* → H2(g)", "values": "as above"}, {"step": "H2* → 2 H*", "values": "as above"}], "CH3CH(CH3)O*": [{"step": "CH3CH(CH3)O* → CH3CHCH3* + O*", "rev-vdW-DF2": [-0.91, 1.04, 3.0, 4.7, 6.0], "r²SCAN+rVV10": [-1.08, 0.93, 4.1, 5.6, 6.7], "optB88-vdW": [-0.9, 1.03, 3.0, 4.8, 6.0], "RPBE": [-0.53, 1.34, -0.2, 2.1, 3.7], "bonds_at_the_saddle": "C–O 2.18 Å", "log10_prefactor": 13.9}, {"step": "CH3CH(CH3)O* → CH3C(CH3)O* + H*", "values": "as above"}, {"step": "CH3CH(CH3)O* → CH3CH(CH2)O* + H*", "rev-vdW-DF2": [0.16, 1.33, -0.4, 1.7, 3.2], "r²SCAN+rVV10": [0.14, 1.4, -1.2, 1.1, 2.7], "optB88-vdW": [0.26, 1.37, -0.8, 1.4, 2.9], "RPBE": [0.55, 1.69, -4.2, -1.4, 0.5], "bonds_at_the_saddle": "C–H 1.72 Å", "log10_prefactor": 13.4}]}, "the_precursor_alone": {"about": "One dose and purge of the precursor on the clean face at 400 °C, in rev-vdW-DF2's simulation.", "gases_given_off_less_taken_up_per_nm2": {"H2(g)": 16, "CH3C(CH3)O(g)": 4.0, "Ti(CH3CH(CH3)O)4(g)": -2.1, "CH3CHCH2(g)": 0.49, "C2H2(g)": 0.045}, "left_on_each_nm2": {"C2*": 5.7, "O*": 4.3, "Si*": 2.9}, "one_of_its_routes": "TiSi2(s) + Ti(CH3CH(CH3)O)4(g) → 2 TiSi(s) + 2 CH3C(CH3)O(g) + 8 H2(g) + 3 C2* + 2 O*", "steps": [{"step": "Ti(CH3CH(CH3)O)4(g) → Ti(CH3CH(CH3)O)4*", "values": "as above"}, {"step": "Ti(CH3CH(CH3)O)4* → Ti(CH3CH(CH3)O)3* + CH3CH(CH3)O*", "values": "as above"}, {"step": "Ti(CH3CH(CH3)O)3* → Ti(CH3CH(CH3)O)2* + CH3CH(CH3)O*", "values": "as above"}, {"step": "Ti(CH3CH(CH3)O)2* → Ti(CH3CH(CH2)O)(CH3CH(CH3)O)* + H*", "rev-vdW-DF2": [0.29, 0.83, 4.9, 6.1, 7.0], "r²SCAN+rVV10": [0.32, 0.86, 4.5, 5.9, 6.8], "optB88-vdW": [0.33, 0.9, 4.1, 5.5, 6.5], "RPBE": [0.54, 0.93, 3.8, 5.3, 6.3], "bonds_at_the_saddle": "C–H 1.63 Å", "log10_prefactor": 13.4}, {"step": "Ti(CH3CH(CH2)O)(CH3CH(CH3)O)* → Ti(CH3CH(CH3)O)* + CH3CH(CH2)O*", "rev-vdW-DF2": [0.86, 1.61, -4.2, -1.2, 0.9], "r²SCAN+rVV10": [0.93, 1.76, -5.8, -2.5, -0.2], "optB88-vdW": [0.93, 1.58, -3.9, -1.0, 1.1], "RPBE": [0.84, 1.64, -4.6, -1.5, 0.6], "bonds_at_the_saddle": "Ti–O 3.86 Å", "log10_prefactor": 12.9}, {"step": "Ti(CH3CH(CH3)O)* → Ti(CH3CH(CH2)O)* + H*", "rev-vdW-DF2": [0.36, 0.6, 7.5, 8.4, 9.0], "r²SCAN+rVV10": [0.29, 0.62, 7.3, 8.2, 8.9], "optB88-vdW": [0.35, 0.64, 7.1, 8.0, 8.7], "RPBE": [0.39, 0.68, 6.6, 7.6, 8.3], "bonds_at_the_saddle": "C–H 1.49 Å", "log10_prefactor": 13.6}, {"step": "Ti(CH3CH(CH2)O)* → Ti* + CH3CH(CH2)O*", "rev-vdW-DF2": [0.4, 0.87, 2.7, 4.3, 5.5], "r²SCAN+rVV10": [0.52, 1.06, 0.7, 2.7, 4.1], "optB88-vdW": [0.49, 0.89, 2.5, 4.2, 5.4], "RPBE": [0.67, 0.99, 1.5, 3.3, 4.6], "bonds_at_the_saddle": "Ti–O 3.06 Å", "log10_prefactor": 12.0}, {"step": "CH3CH(CH2)O* → CH3CH(CH)O* + H*", "times": "2", "rev-vdW-DF2": [0.4, 0.92, 4.6, 6.1, 7.1], "r²SCAN+rVV10": [0.45, 0.99, 3.8, 5.4, 6.6], "optB88-vdW": [0.4, 0.96, 4.2, 5.7, 6.8], "RPBE": [0.51, 1.04, 3.3, 5.0, 6.2], "bonds_at_the_saddle": "C–H 1.76 Å", "log10_prefactor": 14.1}, {"step": "CH3CH(CH3)O* → CH3C(CH3)O* + H*", "times": "2", "values": "as above"}, {"step": "CH3CH(CH)O* → CH3CHCH* + O*", "times": "2", "rev-vdW-DF2": [-1.42, 0.68, 6.3, 7.6, 8.4], "r²SCAN+rVV10": [-1.52, 0.78, 5.2, 6.6, 7.7], "optB88-vdW": [-1.42, 0.64, 6.8, 7.9, 8.8], "RPBE": [-1.13, 0.69, 6.2, 7.4, 8.3], "bonds_at_the_saddle": "C–O 2.07 Å", "log10_prefactor": 13.5}, {"step": "CH3C(CH3)O* → CH3C(CH3)O(g)", "times": "2", "values": "as above"}, {"step": "CH3CHCH* → CH2CHCH* + H*", "times": "2", "rev-vdW-DF2": [0.1, 0.32, 10.4, 10.9, 11.2], "r²SCAN+rVV10": [0.14, 0.33, 10.3, 10.8, 11.1], "optB88-vdW": [0.08, 0.34, 10.2, 10.7, 11.0], "RPBE": [0.13, 0.37, 10.0, 10.5, 10.9], "bonds_at_the_saddle": "C–H 1.67 Å", "log10_prefactor": 13.7}, {"step": "CH2CHCH* → CHCHCH* + H*", "times": "2", "rev-vdW-DF2": [0.11, 0.68, 6.5, 7.5, 8.3], "r²SCAN+rVV10": [0.13, 0.68, 6.4, 7.5, 8.2], "optB88-vdW": [0.14, 0.75, 5.7, 6.9, 7.7], "RPBE": [0.28, 0.84, 4.7, 6.1, 7.0], "bonds_at_the_saddle": "C–H 1.44 Å", "log10_prefactor": 13.5}, {"step": "CHCHCH* → C2H2* + CH*", "times": "2", "rev-vdW-DF2": [0.02, 1.26, 0.6, 2.9, 4.5], "r²SCAN+rVV10": [-0.16, 1.32, 0.0, 2.3, 4.0], "optB88-vdW": [-0.07, 1.28, 0.5, 2.7, 4.3], "RPBE": [-0.02, 1.25, 0.8, 3.0, 4.5], "bonds_at_the_saddle": "C–C 1.92 Å", "log10_prefactor": 13.9}, {"step": "2 CH* → C2H2*", "rev-vdW-DF2": [0.04, 1.18, 0.7, 2.9, 4.4], "r²SCAN+rVV10": [0.25, 1.38, -1.4, 1.1, 2.9], "optB88-vdW": [0.15, 1.29, -0.4, 2.0, 3.6], "RPBE": [-0.13, 1.12, 1.4, 3.4, 4.9], "bonds_at_the_saddle": "C–C 2.20 Å", "log10_prefactor": 13.3}, {"step": "C2H2* → CHC* + H*", "times": "3", "rev-vdW-DF2": [0.58, 1.34, 1.3, 3.4, 5.0], "r²SCAN+rVV10": [0.66, 1.48, -0.3, 2.1, 3.9], "optB88-vdW": [0.64, 1.41, 0.5, 2.8, 4.5], "RPBE": [0.77, 1.52, -0.7, 1.8, 3.6], "bonds_at_the_saddle": "C–H 1.78 Å", "log10_prefactor": 15.2}, {"step": "CHC* → C2* + H*", "times": "3", "rev-vdW-DF2": [0.15, 0.93, 4.2, 5.8, 6.9], "r²SCAN+rVV10": [0.16, 0.99, 3.6, 5.3, 6.5], "optB88-vdW": [0.17, 0.98, 3.7, 5.3, 6.5], "RPBE": [0.21, 1.0, 3.5, 5.2, 6.4], "bonds_at_the_saddle": "C–H 1.62 Å", "log10_prefactor": 14.0}, {"step": "2 H* → H2*", "times": "8", "values": "as above"}, {"step": "H2* → H2(g)", "times": "8", "values": "as above"}, {"step": "Ti* → Ti(s)", "values": "as above"}, {"step": "TiSi2(s) → TiSi(s) + Si*", "times": "2", "reaction_energy_eV": {"rev-vdW-DF2": -0.51, "r²SCAN+rVV10": -0.6, "optB88-vdW": -0.61, "RPBE": -0.53}}, {"step": "1/2 Ti(s) + Si* → 1/2 TiSi2(s)", "times": "2", "values": "as above"}]}, "by_thermodynamics": {"about": "Each reactant's most favourable overall reaction by itself or with the film, whatever its rate, among the calculated solids and this network's gases, by rev-vdW-DF2's free energy at 300 °C.", "Ti(CH3CH(CH3)O)4": {"reaction": "13/3 TiSi2(s) + Ti(CH3CH(CH3)O)4(g) → 2 SiO2(s) + 20/3 SiC(s) + 16/3 TiC(s) + 14 H2(g)", "electronic energy, and free energy at 200, 300 and 400 °C with each gas at 1 bar, in eV": {"rev-vdW-DF2": [-6.44, -15.76, -17.06, -18.38], "r²SCAN+rVV10": [-7.43, -16.75, -18.05, -19.36], "optB88-vdW": [-8.14, -17.47, -18.76, -20.08], "RPBE": [-1.7, -11.02, -12.32, -13.64]}, "agreement": "The functionals agree on the sign at 300 °C, where they differ by up to 6.44 eV, or 39% of its mean size."}, "SiCl4": {"reaction": "TiSi2(s) + SiCl4(g) → 3 Si(s) + TiCl4(g)", "electronic energy, and free energy at 200, 300 and 400 °C with each gas at 1 bar, in eV": {"rev-vdW-DF2": [-0.27, -0.35, -0.36, -0.38], "r²SCAN+rVV10": [-0.23, -0.3, -0.32, -0.34], "optB88-vdW": [-0.7, -0.78, -0.79, -0.81], "RPBE": [-0.36, -0.43, -0.45, -0.47]}, "agreement": "The functionals agree on the sign at 300 °C, where they differ by up to 0.47 eV, or 98% of its mean size."}, "H2": "none"}, "decomposition_in_the_gas": {"method": "Single points in Gaussian bases in our DFT code, on PBE0-D3(BJ) structures, for the single steps that a search with the learned potential OrbMol-v2 found likeliest. Saddles have transition-state theory's rates, and bonds that break without one a ceiling, from rejoining at every collision. The rates are for 10 Pa of the vapour in 100 Pa of N2, and are forward ones alone, so less is lost where the products rejoin. Surfaces, chains and routes of several steps aren't counted, and can be far faster. Against 5 measured rates of silanes' and aluminium alkyls' eliminations at high pressure, the rates were off by a mean factor of 18.1 in ωB97M-V, 19.8 in PBE0-D3(BJ) and 86.0 in r²SCAN-D4. As free-energy barriers, in ωB97M-V, 8 differences between them of over 0.2 eV (0.68 on average) were 29% off, and 100% had the right sign. So ωB97M-V missed our pass mark (tenfold, with differences under 50% off and 85% right in sign). No transition metal's rate was checked, nor the slowing at low pressure. These rates aren't in the simulation.", "Ti(CH3CH(CH3)O)4": {"fastest_at_400_°C": "Ti(CH3CH(CH3)O)4 → TiH(CH3CH(CH3)O)3 + CH3C(CH3)O", "log10 of the calculated channels' forward rate per second at 200, 300 and 400 °C": {"ωB97M-V": [-7.2, -3.5, -0.9], "PBE0-D3(BJ)": [-8.4, -4.5, -1.8], "r²SCAN-D4": [-7.6, -3.8, -1.2], "ωB97M(2)": [-7.8, -4.0, -1.3]}}, "SiCl4": {"fastest_at_400_°C": "SiCl4 → SiCl3 + Cl", "log10 of a ceiling on the calculated channels' forward rate per second at 200, 300 and 400 °C": {"ωB97M-V": [-33.7, -25.2, -19.3], "PBE0-D3(BJ)": [-31.8, -23.6, -18.0], "r²SCAN-D4": [-31.6, -23.5, -17.9], "ωB97M(2)": [-33.3, -24.9, -19.1], "CCSD(T)": [-32.7, -24.4, -18.6]}}, "H2": {"fastest_at_400_°C": "H2 → 2 H", "log10 of a ceiling on the calculated channels' forward rate per second at 200, 300 and 400 °C": {"ωB97M-V": [-39.8, -31.6, -25.8], "PBE0-D3(BJ)": [-38.0, -30.1, -24.5], "r²SCAN-D4": [-39.4, -31.3, -25.6], "ωB97M(2)": [-39.8, -31.6, -25.8], "CCSD(T)": [-40.2, -31.9, -26.1]}}}}, "simulated_growth": {"about": "Simulated every 25 °C. Growth is the metal's atoms a nm² in the last cycle, and counts from 0.15. It's unlimited, as in chemical vapour deposition, if it's over 30 or if a dose of the precursor by itself still deposits over a quarter as much after 200 to 1,900 s of it, on the shared steps, which lack any traps or routes that this cycle's add. That deposit may then still be changing, by tenfold or more. What one reactant deposits otherwise is named at about that share, and etching is a net loss of the metal. Such rates assume an endless supply of gas. Self-limited growth needn't be saturated, since the cycle may clear the residues that stop a reactant by itself. A window is where growth is self-limited, the metal's share of the deposit is within 9 at.% of the film's, the precursor doesn't go on depositing with its residues, and no foreign solid is named. One is named only if it's favoured at the end of every dose (in unlimited growth, of the precursor's), among the elements and the incomplete set of compounds, nearly all binary, that were calculated. The face also has to hold over one atom a nm² of each of its foreign elements, even if only in whole ligands, so a solid may be favoured within a window too. Of several, the one that gains most for each of its atoms is named, though another may be more stable. All four functionals put every checked deposition from a halide, a carbonyl or RuO4 too far uphill, by about half of its enthalpy's mean size, so a lack of growth, or etching, may be false even where they agree.", "doubt": "Any metal from the precursor by itself grows at this compound face's rates, though it would soon cover the face, so such growth may be false. The precursor's carbon has no sink in the model's main runs, so any that stays shuts the face, and limits the growth by assumption. A lack of deposition by the precursor alone, or a window's upper end, is therefore no sign that it's stable. In the other limit, if its carbon can also become graphite with no barrier, which may be too easy, the precursor alone first goes on depositing at 300 °C in rev-vdW-DF2. Only bare C atoms and chains become graphite, so any other fragments can jam the face, and delay that by over 100 K. Near or below the simulated amounts of O*, DFT's layers rebuild the face or react, so their saturation is unsure, and a real face may go on reacting.", "rev-vdW-DF2": {"°C": [100, 150, 200, 250, 300, 350, 400], "Ti in a cycle": [0, 0, 0, 0.084, 0, 0.011, 0], "Si in a cycle": [0, 0, 0.013, 0.19, 0, 0.024, 0], "Ti from the precursor alone, with no sink for its carbon": [0, 0, 0, 0.013, 0, 0, 0], "Ti from the precursor alone, if its residues can form solids, and its carbon graphite, with no barrier": [0, 0, 0, 0.02, 0.19, 0.025, 12], "still_changing_in_the_last_cycle": "200 and 250 to 275 °C", "earlier_cycles_that_did_grow_where_the_last_doesn't,_if_ten_or_more": {"250 °C": 38, "275 °C": 35, "300 °C": 17}, "C left in broken ligands by its first dose": [4.1, 4.2, 0.45, 4.7, 11, 11], "at_400_°C_where_the_cycles_give_no_growth": {"left_on_each_nm2": {"O*": 16, "Si*": 13}, "most_limiting_step": "OH* + H* → H2O*, in the dose and purge of H2. Its barrier on the bare face is 1.12 eV. Made ten times faster both ways, it raises the growth a few cycles later from 0.0023 to 0.019, the most of 42 tried that pile up no residue. Over the last 20 of 200 more cycles the mean growth is 0.021 with that haste, and 0.0023 without."}}, "r²SCAN+rVV10": {"°C": [100, 150, 200, 250, 300, 350, 400], "Ti in a cycle": [0, 0, 0, 0.017, 0.047, 0, 0.021], "Si in a cycle": [0, 0, 0, 0.015, 0.1, 0.0072, 0.043], "Ti from the precursor alone, with no sink for its carbon": [0, 0, 0, 0, 0.016, 0, 0], "Ti from the precursor alone, if its residues can form solids, and its carbon graphite, with no barrier": [0, 0, 0, 0, 0.026, 0.14, 0.03], "still_changing_in_the_last_cycle": "275 to 325 and 400 to 425 °C", "earlier_cycles_that_did_grow_where_the_last_doesn't,_if_ten_or_more": {"300 °C": 39, "325 °C": 27, "350 °C": 15}, "C left in broken ligands by its first dose": [4.2, 4.1, 3.5, 1.5, 5.8, 7.4, 11], "at_400_°C_where_the_cycles_give_no_growth": {"left_on_each_nm2": {"O*": 16, "Si*": 12, "TiCl3*": 0.1}, "most_limiting_step": "None was found within a few cycles, but making OH* + H* → H2O* ten times faster both ways helps later. Over the last 20 of 200 more cycles the mean growth is 0.0053 with that haste, and 0.0015 without. No other step was followed so long."}}, "optB88-vdW": {"°C": [100, 150, 200, 250, 300, 350, 400], "Ti in a cycle": [0, 0, 0, 0.063, 0, 0, -0.027], "Si in a cycle": [0, 0, 0.007, 0.078, 0, 0.0099, -0.051], "Ti from the precursor alone, with no sink for its carbon": [0, 0, 0, 0.02, 0, 0, 0], "Ti from the precursor alone, if its residues can form solids, and its carbon graphite, with no barrier": [0, 0, 0, 0.035, 0.65, 3.4, 21], "still_changing_in_the_last_cycle": "250 to 275 °C", "earlier_cycles_that_did_grow_where_the_last_doesn't,_if_ten_or_more": {"250 °C": 46, "275 °C": 27, "300 °C": 13}, "C left in broken ligands by its first dose": [4.2, 4.2, 0.44, 4.6, 9.1, 11, 12], "at_400_°C_where_the_cycles_give_no_growth": {"left_on_each_nm2": {"O*": 16, "Si*": 12, "TiCl3*": 0.35, "TiCl2*": 0.085}}}, "RPBE": {"°C": [100, 150, 200, 250, 300, 350, 400], "Ti in a cycle": [0, 0, 0.052, 0, 0, 0, 0], "Si in a cycle": [0, 0, 0.041, 0, 0, 0.012, 0.01], "Ti from the precursor alone, with no sink for its carbon": [0, 0, 0.017, 0, 0, 0, 0], "the same if its residues can form solids": [0, 0, 0.017, 0.0052, 0.45, 3.7], "Ti from the precursor alone, if its residues can form solids, and its carbon graphite, with no barrier": [0, 0, 0.017, 0.46, 2.9, 13, 45], "still_changing_in_the_last_cycle": "200 and 375 °C", "earlier_cycles_that_did_grow_where_the_last_doesn't,_if_ten_or_more": {"225 °C": 35, "250 °C": 13}, "C left in broken ligands by its first dose": [0, 0, 0.019, 0.037, 0.13, 1.0, 1.6], "at_400_°C_where_the_cycles_give_no_growth": {"left_on_each_nm2": {"O*": 2.8, "Si*": 2.7}, "most_limiting_step": "None was confirmed. Making Ti(CH3CH(CH3)O)4* → Ti(CH3CH(CH3)O)3* + CH3CH(CH3)O* ten times faster both ways raises the growth a few cycles later from 0.0015 to 0.004, the most of 32 tried that pile up no residue, but that gain fades. Over the last 20 of 200 more cycles the mean growth is 0.002 with that haste, and 0.0014 without. No other step was followed so long."}}, "rev-vdW-DF2, if every adsorbate crowds every other": {"50 to 75 °C": "no growth of TiSi2, with solid SiO2 favoured", "100 °C": "no growth of TiSi2, with solid SiC favoured", "125 to 250 °C": "no growth of TiSi2, with solid TiC favoured", "275 to 500 °C": "no growth of TiSi2, with solid TiO favoured", "525 °C": "unlimited growth, off the film's composition, with solid TiC favoured", "550 to 600 °C": "unlimited growth, with solid C favoured", "625 °C": "no growth of TiSi2", "650 °C": "unlimited growth, with solid C favoured"}, "rev-vdW-DF2, if a metal atom can join or leave the film with one halogen, as at a kink": {"50 °C": "no growth of TiSi2, with solid SiO2 favoured", "75 to 100 °C": "no growth of TiSi2, with solid TiC favoured", "125 °C": "no growth of TiSi2, with solid SiO2 favoured", "150 °C": "no growth of TiSi2, with solid TiC favoured", "175 to 200 °C": "no growth of TiSi2, with solid SiC favoured", "225 °C": "no growth of TiSi2, with solid SiO2 favoured", "250 °C": "no growth of TiSi2, with solid TiC favoured", "275 °C": "no growth of TiSi2, with solid TiO favoured", "300 °C": "no growth of TiSi2, with solid Ti2O3 favoured", "325 to 525 °C": "no growth of TiSi2, with solid SiO2 favoured", "550 to 575 °C": "etching, with solid SiC favoured", "600 to 650 °C": "etching, with solid C favoured; a dose converts or removes nearly all of the main solid within reach, so the amounts may depend on that assumed depth"}}, "one_simulated_cycle": {"about": "Cycle 100 of rev-vdW-DF2's simulation at 400 °C, on each nm². Only the largest amounts are given.", "doses": [{"dose": "Ti(CH3CH(CH3)O)4", "gases_given_off_less_taken_up": {"H2(g)": 0.017}, "left_after_its_purge": {"O*": 16, "Si*": 13}, "change_in_solids": {}}, {"dose": "SiCl4", "gases_given_off_less_taken_up": {"SiCl4(g)": -0.083, "SiCl2(g)": 0.077}, "left_after_its_purge": {"O*": 16, "Si*": 13, "SiCl2*": 0.068}, "change_in_solids": {"TiSi2(s)": 0.031, "TiSi(s)": -0.021}}, {"dose": "H2", "gases_given_off_less_taken_up": {"HCl(g)": 0.18, "H2(g)": -0.11}, "left_after_its_purge": {"O*": 16, "Si*": 13}, "change_in_solids": {"TiSi2(s)": -0.031, "TiSi(s)": 0.021}}]}, "simulated_window_up_to_400_°C": {"rev-vdW-DF2": "none", "r²SCAN+rVV10": "none", "optB88-vdW": "none", "RPBE": "none", "agreement": "No functional has one.", "rev-vdW-DF2, if every adsorbate crowds every other": "none", "rev-vdW-DF2, if the steps whose tops weren't found have no barrier": "none", "rev-vdW-DF2, if a metal atom can join or leave the film with one halogen, as at a kink": "none"}}